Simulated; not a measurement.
{"formula": "C13H8Cu2N3O4", "space_group": "Cc", "property": "surface energy and band edges", "of": {"face": "(1 1 -1)", "terminations": ["Cu (out of CuC2), with H (out of 3 H) at 0.23 Å, 2 H (out of C2H2) at 0.41 Å, HO at 0.60 Å, H at 0.71 Å, half a plane of H at 0.94 Å, CuO at 1.04 Å, 5 C (out of C5O) at 1.24 Å and O at 1.48 Å beneath it as cut", "O (out of C5O), with half a plane of H at 0.39 Å, 2 C (out of C2H2) at 0.94 Å, 2 H (out of 3 H) at 1.05 Å, 2 C (out of CuC2) at 1.30 Å and H2O at 1.59 Å beneath it as cut"]}, "method": {"name": "r²SCAN+rVV10 on a slab", "program": "dft"}, "notes": ["The cut isn't flat, but goes round some atoms.", "The slab's two sides differ, so its energy and stress are their means, and any pair of numbers is in the order of the terminations.", "The slab is bare and stoichiometric. A learned potential (PET-OMat) chose its cut.", "The remaining notes are on the crystal's structure and ground state.", "r²SCAN binds monovalent Cu in oxides too weakly against divalent Cu and the metal, by about 0.1 eV for each Cu atom in our test against measurement. So it makes Cu₂O unstable against CuO and Cu, though the real one is stable.", "Without a U, the gap in r²SCAN+rVV10 of a compound with moments on an open d shell can be several times too narrow.", "r²SCAN+rVV10 can choose the wrong magnetic order, or give one to a crystal that really has none."], "caution": "Some of these results are doubtful; see the notes after them.", "structure": {"cell": {"a": 4.783, "b": 25.173, "c": 10.656, "beta": 95.97}, "sites": [["Cu", "4a", 0, 0.1131, 0], ["Cu", "4a", 0.0248, 0.131, 0.535], ["C", "4a", 0.046, 0.1895, 0.2112], ["C", "4a", 0.1079, 0.4353, 0.3077], ["C", "4a", 0.1103, 0.4763, 0.7248], ["C", "4a", 0.1331, 0.236, 0.2731], ["C", "4a", 0.1423, 0.3716, 0.0112], ["C", "4a", 0.3355, 0.2675, 0.225], ["C", "4a", 0.351, 0.2034, 0.0601], ["C", "4a", 0.3547, 0.4671, 0.8041], ["C", "4a", 0.4343, 0.3188, 0.2868], ["C", "4a", 0.4485, 0.2501, 0.1169], ["C", "4a", 0.4621, 0.4929, 0.3837], ["C", "4a", 0.4847, 0.026, 0.7279], ["C", "4a", 0.4878, 0.067, 0.1388], ["O", "4a", 0.1093, 0.1536, 0.7368], ["O", "4a", 0.1387, 0.3951, 0.6139], ["O", "4a", 0.2301, 0.0606, 0.0981], ["O", "4a", 0.3297, 0.33, 0.3887], ["N", "4a", 0.1516, 0.174, 0.106], ["N", "4a", 0.3432, 0.4446, 0.3847], ["N", "4a", 0.3976, 0.1276, 0.507], ["H", "4a", 0.016, 0.3961, 0.3109], ["H", "4a", 0.0405, 0.2477, 0.3571], ["H", "4a", 0.1146, 0.2276, 0.579], ["H", "4a", 0.1486, 0.0012, 0.9486], ["H", "4a", 0.2931, 0.035, 0.6684], ["H", "4a", 0.437, 0.1881, 0.9773], ["H", "4a", 0.3853, 0.3357, 0.744], ["H", "4a", 0.4602, 0.4291, 0.8044]], "relaxed_in": "r²SCAN+rVV10", "starting_structure": "a measured one from the Crystallography Open Database", "slab": {"atoms": 300, "thickness_A": 22.2, "surface_cell": {"a": 11.22, "b": 12.81, "gamma": 93.5}}}, "values": {"mean_surface_energy_J_per_m2": null, "ionisation_energy_eV": null, "electron_affinity_eV": null}, "ground_state": {"method": "r²SCAN+rVV10", "program": "dft", "energy_above_hull_meV_per_atom": 252, "magnetic_order": "antiferromagnetic", "kind_of_order_is_decided_in_this_method": false}, "notes_on_the_results": {"notes": ["Those differ slightly, which adds to the error of any difference between the runs, and can by itself fail a check.", "As cut, the slab has an electric field inside, from a polar cut or from charge that passes between its sides, and it wasn't relaxed. Another termination of this face needn't have one. Such a field tilts a slab's levels, and makes its energy depend on its thickness. So its figures are unreliable, and none is given as a value.", "The cut breaks 1.4 Cu–N (1.84 Å) and 1.4 Cu–O (1.95 to 2.22 Å) bonds per nm², for the two new faces together.", "The remaining notes are on the crystal's structure and ground state.", "The magnetic order is undecided, since the lowest states are too close to rank with confidence."], "on_the_method": {"known_error": "None applies, since it gives no value."}}, "run_times": {"this_property": ["The learned potential PET-OMat, first guess at the structure, which DFT may not use (60 atoms): 29 s on 4 vCPUs (AMD EPYC).", "The learned potential PET-OMat, screening and relaxations of candidate slabs, 10 runs: from 10 s (at most 96 atoms) to 23 min (at most 200 atoms, 9 faces) on 16 vCPUs, summing to 61 min.", "r²SCAN+rVV10 single point, 21 runs (spin-polarised): from 41 s (60 atoms, 20 k-points) to 30 min (120 atoms, 60 k-points, cell with vacuum) on 16 vCPUs (Intel Xeon), summing to 3.8 h.", "r²SCAN+rVV10 single point, 3 runs (300 atoms, spin-polarised, cell with vacuum): from 24 min (25 k-points) to 44 min (24 k-points) on 32 vCPUs (Intel Xeon), summing to 92 min.", "r²SCAN+rVV10 single point, 2 runs (spin-polarised, cell with vacuum): 63 min (180 atoms, 48 k-points) and 5.6 h (300 atoms, 25 k-points) on 32 vCPUs (Intel Xeon).", "r²SCAN+rVV10 single point, with its SCF unconverged, 2 runs (300 atoms, 4 k-points, spin-polarised, cell with vacuum): 60 min to 2.8 h each on 32 vCPUs (Intel Xeon).", "r²SCAN+rVV10 single point, out of memory (300 atoms, 4 k-points, spin-polarised, cell with vacuum): 2 s on 32 vCPUs (Intel Xeon).", "r²SCAN+rVV10 single point with band energies (60 atoms, 15 k-points, bands at 1 k-point, spin-polarised): 43 s on 16 vCPUs (Intel Xeon).", "HSE06 single point with band energies (60 atoms, 15 k-points, bands at 1 k-point, spin-polarised): 2.0 min on 32 vCPUs (Intel Xeon).", "Together these used 462 vCPU-hours.", "These runs were for 9 cuts of its faces together."]}}